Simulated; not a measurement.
{"formula": "Sc14HfNb", "space_group": "Amm2", "property": "magnetic ground state among collinear orders", "method": {"name": "r²SCAN", "program": "dft", "known_error": "On metals with no moment on V to Ni or in an f shell in our tests, it told rightly whether a magnet has a net moment or is an antiferromagnet in 4 of 7, gave moments to 7 of 18 that have no magnetic order, and made weak magnets' moments several times too large. Its competing phases and elements may have used any of our builds. Put on one zero, their energies agreed within 0.13 meV per atom in nine of ten, but about one magnetic run in fifty ended in another state."}, "notes": ["The moments are spins alone, and a site's is that within a sphere whose radius is about 0.4 of its atom's shortest bond.", "A label such as Sc1 counts that element's sites, in the structure's order.", "The values with spin–orbit coupling rest on a further run, with no atom moved and the spins started along c. All the others leave it out.", "r²SCAN can give a metal moments that are too large, or that the real one lacks, and can choose the wrong order."], "caution": "Some of these results are doubtful; see the notes after them.", "values": {"magnetic_order": "ferrimagnetic", "kind_of_order_is_decided_in_this_method": true, "net_moment_μB_per_formula_unit": 5.81, "magnetisation_T": 0.18, "site_moments_μB": {"Sc1": 0.51, "Sc2": 0.46, "Sc3": 0.28, "Sc4": 0.26, "Sc5": 0.41, "Sc6": 0.06, "Sc7": 0.24, "Nb": -0.35}, "spin_polarisation_at_fermi_level_percent": -7, "with_spin_orbit": {"sizes_of_spin_moments_μB": {"Sc": {"from": 0.05, "to": 0.51}, "Nb": 0.34}, "net_spin_moment_μB_per_formula_unit": 5.7}, "without_it_on_the_same_k_points": {"sizes_of_spin_moments_μB": {"Sc": {"from": 0.06, "to": 0.51}, "Nb": 0.35}, "net_spin_moment_μB_per_formula_unit": 5.74}, "list_of_orders": [{"order": "the ground state's order (spins opposed in all of the Nb–Sc4 pairs at 3.11 Å, none of the Sc1–Sc5 pairs at 3.27 Å and none of the Sc1–Sc3 pairs at 4.62 Å)", "energy_meV_per_magnetic_atom": 0}, {"order": "spins opposed in 1/3 of the Sc1–Sc3 pairs at 4.62 Å (0.2 to 0.5 μB on only half of the Sc and 0.1 μB on Nb)", "energy_meV_per_magnetic_atom": 11.3}, {"order": "spins opposed in half of the Sc1–Sc5 pairs at 3.27 Å (0.2 to 0.5 μB on only 2/3 of the Sc and 0.1 μB on Nb)", "energy_meV_per_magnetic_atom": 15.5}]}, "structure": {"cell": {"a": 10.481, "b": 6.487, "c": 11.361}, "sites": [["Sc", "2a", 0, 0, 0], ["Sc", "2a", 0, 0, 0.4993], ["Sc", "4c", 0.2555, 0, 0.6686], ["Sc", "4c", 0.2591, 0, 0.1701], ["Sc", "4d", 0, 0.2491, 0.2507], ["Sc", "4e", 0.5, 0.2498, 0.5793], ["Sc", "8f", 0.2607, 0.2479, 0.4128], ["Hf", "2b", 0.5, 0, 0.8296], ["Nb", "2b", 0.5, 0, 0.3301]], "relaxed_in": "r²SCAN", "starting_structure": "a calculated one from the Alexandria database"}, "ground_state": {"method": "r²SCAN", "program": "dft", "energy_above_hull_meV_per_atom": 70}, "notes_on_the_results": {"notes": ["By their coarse meshes of k-points, the list's energies can be several meV off.", "The polarisation is averaged over about 0.1 eV, and is negative since it favours the minority spin.", "Spins are opposed in all of the Nb–Sc4 pairs at 3.11 Å and in none of the Sc5–Sc5 pairs at 3.23 Å.", "This is the lowest state found from 66 collinear starts. The list's distances and energies, per magnetic atom, are from rougher runs with fewer k-points, on the structure relaxed from parallel spins. Some spins of a parallel start turned over by themselves, so there is no relaxed parallel state to compare with. The list leaves out further states, from +17.1 up. The atoms that count as magnetic here are 4/7 of the Sc and all of the Nb."]}}